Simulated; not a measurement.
{"material": "amorphous Hf₅₄Y₃₈Al₈ oxynitride with 19% N", "nominal_atomic_percent": {"Al": 3.06, "Hf": 20.64, "N": 11.74, "O": 50.04, "Y": 14.52}, "how_its_cells_were_made": "The learned potential PET-MAD-S 1.6 cooled 6 melts of about 102 atoms (starting temperature 4200 to 4500 K) at 93 to 300 K/ps, with its pressure corrected to DFT's, to 45% of their starting temperature, and then to 300 K in a few ps. VASP, in r²SCAN+rVV10 without spin, then relaxed each glass's atoms and volume at 0 K. Springs kept the hot anions from pairing. So fast a quench leaves more disorder than a real glass has, and the composition may really crystallise or unmix.", "cell": "Number 1 of 6. One cell's values scatter about the glass's.", "atoms_in_the_cell": {"Al": 3, "Hf": 21, "N": 12, "O": 51, "Y": 15}, "structure": {"method": "A learned potential's quench, last relaxed in r²SCAN+rVV10 by our DFT code.", "cubic_cell_side_angstrom": 10.985, "positions_angstrom": {"Al": [[7.88, 8.75, 7.36], [2.89, 10.68, 1.56], [5.94, 8.82, 9.75]], "Hf": [[10.04, 7.09, 5.43], [0.67, 6.44, 8.42], [6.0, 4.03, 10.24], [1.06, 8.68, 0.29], [2.56, 7.09, 5.94], [9.37, 9.69, 9.79], [5.02, 6.45, 8.05], [6.22, 9.37, 2.25], [3.13, 9.33, 9.06], [2.54, 3.96, 8.6], [3.5, 3.17, 1.37], [8.57, 4.09, 1.26], [8.44, 6.23, 9.79], [3.54, 6.42, 0.05], [9.36, 0.58, 1.52], [2.67, 1.52, 6.43], [6.03, 5.85, 2.02], [3.13, 7.98, 2.86], [0.71, 9.84, 4.02], [0.75, 5.83, 3.0], [8.0, 4.79, 7.07]], "N": [[7.27, 5.63, 0.33], [2.49, 10.26, 10.83], [1.5, 2.3, 7.85], [4.6, 4.88, 0.85], [10.16, 5.4, 1.8], [6.84, 5.43, 8.61], [4.52, 7.66, 9.7], [2.09, 5.52, 7.22], [1.98, 7.07, 1.39], [1.32, 8.33, 9.27], [10.75, 7.78, 3.58], [10.4, 0.21, 8.93]], "O": [[0.15, 5.43, 4.91], [4.53, 0.7, 5.8], [6.27, 0.46, 1.97], [9.0, 3.14, 7.31], [2.8, 1.32, 2.13], [7.43, 2.79, 0.16], [1.94, 5.72, 10.02], [6.65, 2.3, 8.9], [7.21, 10.39, 6.91], [4.04, 3.0, 7.08], [2.26, 3.05, 10.55], [2.14, 3.06, 5.14], [6.53, 3.88, 5.94], [6.02, 9.33, 4.43], [8.36, 8.26, 5.63], [9.56, 8.85, 7.92], [6.3, 9.47, 0.3], [5.26, 5.79, 3.82], [10.36, 9.78, 0.64], [2.47, 10.76, 7.79], [2.67, 6.28, 4.03], [10.53, 2.05, 0.2], [1.74, 9.5, 2.23], [9.62, 6.06, 7.72], [0.4, 4.39, 8.8], [3.61, 8.25, 7.25], [9.86, 7.54, 10.6], [2.47, 8.81, 4.68], [7.36, 4.48, 2.79], [7.21, 7.5, 2.71], [1.6, 0.43, 4.99], [4.34, 4.88, 9.18], [4.49, 3.05, 3.21], [0.66, 7.7, 6.59], [10.27, 2.71, 4.83], [4.19, 9.95, 2.54], [8.32, 0.26, 10.65], [1.67, 4.01, 2.18], [7.04, 1.37, 4.77], [4.52, 6.2, 6.12], [10.85, 0.31, 2.84], [10.26, 10.06, 5.38], [8.33, 9.95, 2.55], [4.74, 7.55, 1.69], [4.76, 2.4, 10.97], [7.58, 8.4, 9.24], [9.31, 4.44, 10.22], [6.32, 7.82, 7.09], [5.16, 10.21, 8.9], [8.42, 5.68, 5.29], [8.95, 2.32, 2.4]], "Y": [[5.09, 9.71, 6.49], [6.15, 0.79, 10.73], [9.01, 2.18, 9.41], [0.9, 2.17, 3.53], [5.01, 1.01, 3.59], [8.21, 3.18, 4.34], [0.21, 3.73, 6.51], [0.45, 4.29, 0.08], [6.11, 1.93, 6.86], [6.57, 7.05, 4.94], [9.24, 7.68, 1.9], [8.16, 10.41, 4.83], [4.11, 4.32, 5.01], [0.34, 9.99, 7.29], [1.27, 1.12, 9.81]]}}, "density": {"method": "The volume that VASP's r²SCAN+rVV10 gave after the learned potential's quench.", "known_error": "It was 4% from the measured density (root mean square) in 45 oxide glasses and dense films.", "g_per_cm3": 7.7}, "thermal_conductivity": {"method": "Calculated by the harmonic theory of Allen and Feldman, in r²SCAN+rVV10 without spin, by our plane-wave PAW DFT code. That relaxed the cell's atoms again at its volume, to 0.003 eV/Å, and found its force constants by perturbation theory, at 500 eV and Γ. They were interpolated to 4×4×4 wavevectors, with the long-ranged forces of the Born charges. A mode's diffusivity sums its couplings to the others by the heat flux, and we gave that sum's delta function a Gaussian's standard deviation of 1.1 meV, which is four spacings of the lower half of the modes. The modes have Bose–Einstein statistics, and the structure is frozen at every temperature. Anharmonicity, the long free paths of sound waves, any electrons' heat and a film's interfaces are left out.", "known_error": "It usually reads low, and it failed its check on films. For about 55 bulk oxide glasses at room temperature, it gave a median 0.8 of the measured value, and 0.65 to 1.1 for eight in ten. About a quarter of those were measured as diffusivities, which we multiplied by our own heat capacities. For 19 oxide and nitride films the median was 0.8 too, but that range was 0.5 to 1.6, and it predicted the changes between one laboratory's films no better than assuming none. In–Zn and In–Ga–Zn oxides read 0.45 to 0.75, and no oxide of Hf or Zr could be checked. Other temperatures are nearly unchecked, and the cold values can be much lower still, as Si₃N₄'s was at 100 K.", "at_300_k_w_per_m_k": 0.85, "along_x_y_and_z_at_300_k_w_per_m_k": [0.855, 0.813, 0.882], "by_temperature_w_per_m_k": {"100 K": 0.431, "150 K": 0.59, "200 K": 0.708, "250 K": 0.791, "300 K": 0.85, "400 K": 0.922, "500 K": 0.961, "600 K": 0.985}}, "dielectric_response": {"method": "Perturbation theory in r²SCAN+rVV10 by our DFT code, on a shifted 2×2×2 mesh, with the ions' part from the harmonic modes at Γ. One soft mode can dominate that part in a cell.", "known_error": "These weren't themselves checked against measurements. In 356 oxide cells both constants were a median 2% above those of a method in VASP, whose static constant erred by about 25% against measured oxides. That one was 1.6 to 1.8 times too high for five of nine films with much La or Zr, and only 0.4 to 0.6 of the four highest measured constants, those of Nb₂O₅, SrTa₂O₆, LaLuO₃ and a bismuth borate.", "electronic_dielectric_constant": 4.68, "static_dielectric_constant": 24.9, "mean_born_charges_e": {"Al": 2.84, "Hf": 4.73, "N": -3.03, "O": -2.53, "Y": 3.84}}, "notes_on_the_results": {"remarks": ["1 of the 6 melts showed Bragg peaks at first, and ended amorphous only when cooled again, faster."]}, "run_times": ["r²SCAN+rVV10 relaxation, perturbation theory with a field and Allen–Feldman sums in our DFT code (102 atoms): 576 s on 16 vCPUs (AMD EPYC)."]}